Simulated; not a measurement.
{"formula": "Co3MnO8", "space_group": "R-3m", "property": "magnetocrystalline anisotropy and orbital moments", "method": {"name": "r²SCAN with spin–orbit coupling, by second variation with a local stand-in for r²SCAN's exchange–correlation kernel in the spins' response", "program": "dft", "known_error": "Our tests hardly cover such a crystal, and so don't give its error."}, "notes": ["These values belong to the calculated collinear order, which may well not be the real one, and another order would have others.", "Orbital moments are means over a site's atoms, within atomic spheres, in second variation, and positive where parallel to the atom's spin.", "The finest k-mesh has 600 points, with 137 empty bands and a smearing of 0.05 eV.", "The anisotropy is for 0 K, and includes the dipolar energy. We haven't tested the orbital moments against measurements.", "The remaining notes are on the crystal's structure and ground state.", "In our tests on oxides, the gap in r²SCAN with a U missed measured ones by 0.5 eV on average, and was about as often too wide as too narrow.", "r²SCAN+U+rVV10 can choose the wrong magnetic order, or give one to a crystal that really has none."], "caution": "Some of these results are doubtful; see the notes after them.", "structure": {"cell": {"a": 5.641, "c": 13.144}, "sites": [["Co", "9d", 0.5, 0, 0.5], ["Mn", "3b", 0, 0, 0.5], ["O", "6c", 0, 0, 0.2374], ["O", "18h", 0.1648, 0.8352, 0.0955]], "relaxed_in": "r²SCAN+U+rVV10 (U = 2.3 eV on Co and 1.7 eV on Mn)", "starting_structure": "a calculated one from the Alexandria database"}, "values": {"anisotropy_constant_MJ_per_m3": 0.37, "anisotropy_energy_meV_per_magnetic_atom": 0.07, "easy_axis": "[0.37 0.74 1]", "hard_axis": "[0.50 1 −0.10]", "direction_is_clear_of_the_known_error": null, "orbital_moments_μB": {"spins along [0.37 0.74 1]": {"Co": 0.013, "Mn": -0.016}, "spins along a": {"Co": 0.059, "Mn": -0.014}}}, "ground_state": {"method": "r²SCAN+U+rVV10", "program": "dft", "energy_above_hull_meV_per_atom": 175, "magnetic_order": "antiferromagnetic"}, "notes_on_the_results": {"notes": ["In the calculated order, spins are opposed in 2/3 of the Co–Co pairs at 2.82 Å and in 1/3 of the Co–Mn pairs at 2.82 Å. The real crystal's pattern can be another.", "These values may be far off, even in sign, since it is an insulator whose Co has 3 of one spin's d orbitals, and 2 of the other's, over 80% full.", "Spin–orbit coupling is added to the collinear state by second variation. In r²SCAN the spin moments within atomic spheres are Co ±0.92 and ±0.88; Mn ±2.52 μB. This calculation leaves out the U, so its moments and gap differ from the ground state's. The magnetic atoms are taken to be those of Co and Mn. Without spin–orbit coupling, and on a rough k-mesh, the gap is about 0.5 eV.", "The easiest direction comes out as [0.37 0.74 1]. Spins along a cost 0.070 meV per magnetic atom more, and along [0.50 1 −0.10], the hardest, 0.133. The barrier between the first two is K = 0.373 MJ/m³, to within about 0.001 from the k-points and their smearing. In our tests on insulators semilocal functionals have missed by as much as this K, so which direction is easiest is in some doubt. The order has less symmetry than the crystal, and this is for the domain whose spins are reversed by the shortest step along [211] and kept by that along [1 2 −1].", "In meV per magnetic atom, the energy along a less that along [0.37 0.74 1] is made of +0.081 from spin–orbit coupling in second variation and −0.011 from the dipolar fields of every atom's moment, an anion's too (without a sample's shape). Half the change in each element's spin–orbit energy is Co +0.005, Mn +0.058, O +0.010. That splits what two elements cause together equally between them, and would add up to the first part if second order were exact.", "The DFT code's own check of how the spins respond is poor here, so second variation may be far off a self-consistent result.", "The remaining notes are on the crystal's structure and ground state.", "Another structure of this formula, one from the Materials Project in space group P6_3mc, lies 17 meV per atom below the crystal."]}, "run_times": {"this_property": ["r²SCAN single point with force-theorem magnetic anisotropy, stopped by an error (24 atoms, 40 k-points, spin-polarised): 1.7 min on 16 vCPUs (Intel Xeon).", "r²SCAN single point with force-theorem magnetic anisotropy, 3 runs (24 atoms, spin-polarised): from 3.4 min (75 k-points) to 5.9 min (40 k-points) on 16 vCPUs, summing to 14 min.", "pymatgen, Ewald sums of magnetic dipoles: 1 s on 4 vCPUs (AMD EPYC).", "Together these used 4.3 vCPU-hours."]}}